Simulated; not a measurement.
{"formula": "Rb3SrNp2O9", "space_group": "P-3m1", "property": "relaxed structure and formation energy", "method": {"name": "r²SCAN", "program": "dft", "known_error": "On compounds of Pa to Cm in our tests, with or without rVV10, it missed over 50 measured formation enthalpies by 0.07 to 0.08 eV per atom and 147 volumes by 2.2% on average."}, "notes": ["A learned potential took the relaxation's first steps, and DFT finished it. No distortion of lower symmetry was looked for, except any that an order of spins or orbitals brings, so the crystal may be unstable against one.", "The values with spin–orbit coupling rest on a further run, with no atom moved and the spins started along c. All the others leave it out. With Pa to Cm we haven't tested the coupling's effect on the formation energy against measurement, and it can differ much between functionals and between programs.", "The hull is built from a list of measured and predicted phases of these elements, in the same method. Most of those were relaxed by a learned potential and then loosely by DFT, which in a few left the potential's cell as it was.", "In our tests the cohesive energies of Th to Cm missed by up to 1 eV per atom.", "The states at the Fermi level are averaged over about 0.1 eV.", "A label such as Rb1 counts that element's sites, in the structure's order.", "The formation energy is relative to bcc Rb, fcc Sr (ferromagnetic in r²SCAN, unlike the real metal; the moments lower that metal by about 8 meV per Sr atom), α-Np and O₂ molecules.", "Our list of phases has no other structure of this formula, so none was compared.", "A partly filled 5f shell has several states in r²SCAN, and a calculation can end in one that is up to 0.1 eV per atom above the lowest, with another gap and another ranking of the magnetic orders.", "The moments on neptunium are the spins alone, without the orbital moment, which opposes the spin and is usually as large or larger. The real moments on neptunium, and their order, may be quite different, or they may vanish.", "Neptunium has no stable isotope, so this crystal is radioactive.", "r²SCAN can give a metal moments that are too large, or that the real one lacks, and can choose the wrong order."], "values": {"formation_energy_eV_per_atom": -2.721, "energy_above_hull_meV_per_atom": 51, "cohesive_energy_eV_per_atom": 5.28, "band_gap_eV": 0.0, "states_at_fermi_level_per_eV_per_atom": 0.74, "unenhanced_sommerfeld_coefficient_mJ_per_K2_per_mol_of_atoms": 1.76, "density_g_per_cm3": 6.32, "volume_Å3_per_atom": 16.86, "magnetic_order": "antiferromagnetic", "kind_of_order_is_decided_in_this_method": true, "net_moment_μB_per_formula_unit": 0.0, "formation_energy_with_spin_orbit_eV_per_atom": -2.765, "band_gap_with_spin_orbit_eV": 0.0, "states_at_fermi_level_with_spin_orbit_per_eV_per_atom": 0.74, "dimensions_of_bonding": 3, "is_polar": false, "nearest_neighbours_Å": {"Np–O": 1.96, "Sr–O": 2.47, "Rb–O": 3.05}, "neighbours": {"Rb1": "12 O (6 at 3.05 and 6 at 3.09 Å) [RbO₁₂ cuboctahedron]", "Rb2": "12 O (6 at 3.11, 3 at 3.14 and 3 at 3.15 Å) [RbO₁₂ cuboctahedron]", "Sr": "6 O at 2.47 Å [SrO₆ octahedron]", "Np": "6 O (3 at 1.96 and 3 at 2.15 Å) [NpO₆ octahedron]", "O1": "2 Np at 2.15 Å (180° apart) and 4 Rb (2 at 3.09 and 2 at 3.15 Å)", "O2": "1 Np at 1.96 Å, 1 Sr at 2.47 Å and 4 Rb (1 at 3.05, 2 at 3.11 and 1 at 3.14 Å)"}, "shortest_distances_of_other_pairs_Å": {"Rb–Np": 3.77, "Rb–Sr": 3.77}, "lowest_mixture_of_other_formulas": [{"formula": "Rb4SrNp3O12", "space_group": "Im-3m", "share_of_atoms": 0.444, "formation_energy_eV_per_atom": -2.889, "structure_is_from": "Alexandria"}, {"formula": "Rb2NpO4", "space_group": "I4/mmm", "share_of_atoms": 0.311, "formation_energy_eV_per_atom": -2.708, "structure_is_from": "the Materials Project"}, {"formula": "Sr2NpO5", "space_group": "P2_1/c", "share_of_atoms": 0.178, "formation_energy_eV_per_atom": -3.284, "structure_is_by_analogy": true}, {"formula": "RbO2", "space_group": "Immm", "share_of_atoms": 0.067, "formation_energy_eV_per_atom": -0.936, "structure_is_by_analogy": true}], "energy_above_that_mixture_meV_per_atom": 51}, "structure": {"cell": {"a": 6.189, "c": 7.622}, "sites": [["Rb", "1a", 0, 0, 0], ["Rb", "2d", "1/3", "2/3", 0.3406], ["Sr", "1b", 0, 0, 0.5], ["Np", "2d", "1/3", "2/3", 0.843], ["O", "3e", 0.5, 0, 0], ["O", "6i", 0.184, 0.816, 0.6947]], "relaxed_in": "r²SCAN", "before_relaxation": {"source": "a calculated one from the Alexandria database", "space_group": "P-3m1", "cell": {"a": 6.256, "c": 7.704}, "sites": [["Rb", "1a", 0, 0, 0], ["Rb", "2d", "1/3", "2/3", 0.3401], ["Sr", "1b", 0, 0, 0.5], ["Np", "2d", "1/3", "2/3", 0.8436], ["O", "3e", 0.5, 0, 0], ["O", "6i", 0.1842, 0.8158, 0.6951]]}}, "notes_on_the_results": {"notes": ["Through its 6 O, Sr shares corners with 6 Np. Through its 6 O, Np shares corners with 3 Sr and 3 Np (Np–O–Np 180°). That count leaves out Rb.", "Any gap is under 0.05 eV. Its Fermi level lies less than 0.1 eV above a gap of about 0.8 eV, with 1 electron between them for every 15 atoms, and less than 0.1 eV below a gap of about 1.4 eV, with 1 hole between them for every 15 atoms. r²SCAN puts the filled 5f levels of neptunium too high and the empty ones too low, which can close a gap. Such salts are usually insulators, so the real crystal may well have a gap."]}, "run_times": {"relaxation_and_ground_state": ["The learned potential PET-OMat, first guess at the structure, which DFT may not use (15 atoms): 8 s on 4 vCPUs (AMD EPYC).", "r²SCAN single point, 13 runs (15 atoms): from 9 s (100 k-points, light settings) to 4.7 min (4×4×4 k-mesh, spin-polarised, light settings) on 4 vCPUs, summing to 18 min.", "r²SCAN single point, 18 runs (spin-polarised): from 10 s (30 atoms, 50 k-points, light settings) to 2.8 min (30 atoms, 72 k-points, light settings) on 16 vCPUs, summing to 16 min.", "r²SCAN relaxation (15 atoms, 144 k-points, spin-polarised, 5 steps): 64 s on 16 vCPUs (Intel Xeon).", "r²SCAN single point with band energies (15 atoms, 448 k-points, bands at 117 k-points, spin-polarised): 5.8 min on 16 vCPUs (Intel Xeon).", "r²SCAN single point with density of states (15 atoms, 100 k-points, 800-point k-mesh for the density of states, spin-polarised): 57 s on 16 vCPUs (AMD EPYC).", "r²SCAN+SOC single point with density of states (15 atoms, 100 k-points, 800-point k-mesh for the density of states): 2.3 min on 16 vCPUs (AMD EPYC).", "Together these used 8.1 vCPU-hours."]}}